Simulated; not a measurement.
{"formula": "Sc2Mn2Sn2C", "space_group": "C2/m", "property": "electric field gradients and quadrupole couplings", "method": {"name": "r²SCAN", "program": "dft", "known_error": "In our tests on 74 crystals, none a known magnet or with a U, 83 quadrupole couplings lay typically 10% from the measured ones, but small ones can be far off, and in four salts with nearly degenerate d orbitals Fe's Mössbauer splittings were mostly 1.6 to 3 times too large."}, "notes": ["The gradients are for atoms at rest. Vzz is the tensor's principal value of largest size. A coupling is the size of eQVzz/h, for the isotope's tabulated quadrupole moment Q (Stone, IAEA, INDC(NDS)-0833, 2021).", "Spin–orbit coupling is left out, which can move the gradients at and beside Sn. In our tests it moved some heavy elements' by next to nothing, and Bi's in Bi₂Se₃ by over half.", "The gradients are those of the magnetic state, whose order, uneven filling of the orbitals or slight distortion can give a site a gradient or an asymmetry that the structure's symmetry forbids. Where it makes a site's atoms differ, the largest is given. An NQR line leaves out the hyperfine field of that order, which would split it.", "The remaining notes are on the crystal's structure and ground state.", "r²SCAN can give a metal moments that are too large, or that the real one lacks, and can choose the wrong order."], "caution": "Some of these results are doubtful; see the notes after them.", "values": {"sites": {"Sc": {"Vzz_1e21_V_per_m2": 3.65, "asymmetry": 0.49, "Vzz_axis": "at 87° to its shortest bond (to C)", "isotope": "45Sc", "quadrupole_coupling_size_MHz": 19.4, "highest_NQR_line_MHz": 4.06}, "Mn": {"Vzz_1e21_V_per_m2": -6.25, "asymmetry": 0.14, "isotope": "55Mn", "quadrupole_coupling_size_MHz": 49.9, "highest_NQR_line_MHz": 14.9}, "Sn": {"Vzz_1e21_V_per_m2": -15.4, "asymmetry": 0.64}, "C": {"Vzz_1e21_V_per_m2": -0.63, "asymmetry": 0.49}}}, "structure": {"cell": {"a": 11.48, "b": 3.342, "c": 7.379, "beta": 118.06}, "sites": [["Sc", "4i", 0.4606, 0, 0.7633], ["Mn", "4i", 0.1816, 0, 0.0504], ["Sn", "4i", 0.1545, 0, 0.6403], ["C", "2a", 0, 0, 0]], "relaxed_in": "r²SCAN", "starting_structure": "a calculated one from the Alexandria database"}, "ground_state": {"method": "r²SCAN", "program": "dft", "energy_above_hull_meV_per_atom": 38, "magnetic_order": "antiferromagnetic"}, "notes_on_the_results": {"notes": ["At Mn, Sn and C, a coarser mesh of k-points may change the gradient by up to a quarter, or by 0.04 × 10²¹ V/m² where it is small."]}, "run_times": {"this_property": ["r²SCAN single point with electric field gradients, 2 runs (14 atoms, spin-polarised): 70 s (900 k-points) and 70 s (432 k-points) on 16 vCPUs (AMD EPYC)."]}}